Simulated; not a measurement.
{"formula": "C6H10INO2", "space_group": "P-1", "property": "orbital make-up of the electronic states", "method": {"name": "r²SCAN+rVV10, with Löwdin's projections of the states", "program": "our DFT code", "known_error": "In our tests on 61 crystals, our DFT code and VASP agreed within 0.05 eV on a centre and 1 point on a share nine times in ten, but another choice of orbitals often changes a share by 10 to 60% of itself, and typically moves a centre by 0.1 eV, or by 0.3 for an early metal's d and 0.7 for a metal's p."}, "notes": ["Our DFT code projects the states on free atoms' orbitals, made orthogonal by Löwdin's method, and our own script averages over energy, so counts and shares are approximate.", "A shell's centre is the mean energy of the middle 80% of its filled states, over all its element's atoms, and its marks are the means around their 10% and 90% points. Its count includes its share of the bonds, so a formally empty shell has one too.", "What a shell has below the lowest energy that is counted, as in the 2s bands of N, O and F, is left out, so its count can be short.", "Energies are from the valence-band top, and states are counted down to −12 eV. A shell may have gaps between its marks, so its centre is a mean and needn't be a level. Weight in a distant band can pull a mark far out, and the centre too.", "The shares of the highest filled and the lowest empty state are means over any states that are degenerate with them. Those within 0.3 eV can differ, since a flatter band nearby can outweigh that state.", "The rest of the states lies in shells that aren't named, such as most elements' outer s, or in no orbital, as between the atoms.", "These states are calculated without spin–orbit coupling, which would split I 5p.", "The remaining notes are on the crystal's structure and ground state.", "In a crystal of molecules, the gap in r²SCAN+rVV10 was typically 35 to 45% narrower than by G₀W₀ in our tests.", "With spin–orbit coupling a gap in r²SCAN+rVV10 is usually too narrow, so it needn't be nearer the real one than the gap without."], "values": {"filled_shells": {"C 2p": {"electrons_per_atom": 2.7, "centre_eV": -4.73, "lower_mark_eV": -8.5, "upper_mark_eV": -2.1}, "H 1s": {"electrons_per_atom": 0.7, "centre_eV": -4.95, "lower_mark_eV": -9.8, "upper_mark_eV": -2.2}, "O 2p": {"electrons_per_atom": 4.5, "centre_eV": -3.41, "lower_mark_eV": -7.6, "upper_mark_eV": -0.9}, "N 2p": {"electrons_per_atom": 3.9, "centre_eV": -5.0, "lower_mark_eV": -9.9, "upper_mark_eV": -0.3}, "I 5p": {"electrons_per_atom": 5.1, "centre_eV": -0.77, "lower_mark_eV": -3.3, "upper_mark_eV": -0.2}}, "shares_within_0.3_eV_of_the_valence_band_top_percent": {"I 5p": 61, "N 2p": 17, "C 2p": 10, "O 2p": 8, "H 1s": 3, "the rest": 1}, "shares_within_0.3_eV_of_the_conduction_band_bottom_percent": {"C 2p": 41, "I 5p": 32, "H 1s": 4, "O 2p": 1, "N 2p": 1, "the rest": 22}, "shares_of_the_highest_filled_state_percent": {"I 5p": 57, "N 2p": 20, "C 2p": 11, "O 2p": 9, "H 1s": 2, "the rest": 1}, "shares_of_the_lowest_empty_state_percent": {"C 2p": 40, "I 5p": 32, "H 1s": 6, "N 2p": 1, "O 2p": 1, "the rest": 21}}, "structure": {"cell": {"a": 5.821, "b": 6.458, "c": 11.766, "alpha": 101.34, "beta": 91.92, "gamma": 114.35}, "sites": [["C", "2i", 0.0135, 0.1669, 0.2937], ["C", "2i", 0.0376, 0.7088, 0.7957], ["C", "2i", 0.0785, 0.9659, 0.2403], ["C", "2i", 0.1268, 0.3164, 0.4951], ["C", "2i", 0.2223, 0.9159, 0.6388], ["C", "2i", 0.2412, 0.8681, 0.8958], ["H", "2i", 0.0775, 0.5656, 0.7499], ["H", "2i", 0.0781, 0.1702, 0.8228], ["H", "2i", 0.1154, 0.8879, 0.3089], ["H", "2i", 0.1872, 0.9937, 0.9506], ["H", "2i", 0.2464, 0.0282, 0.1954], ["H", "2i", 0.2847, 0.7678, 0.9505], ["H", "2i", 0.3223, 0.1055, 0.6567], ["H", "2i", 0.352, 0.8392, 0.6554], ["H", "2i", 0.3947, 0.4172, 0.3841], ["H", "2i", 0.4153, 0.9678, 0.8613], ["O", "2i", 0.123, 0.8304, 0.5164], ["O", "2i", 0.2505, 0.4165, 0.5917], ["N", "2i", 0.205, 0.3314, 0.3899], ["I", "2i", 0.3118, 0.4776, 0.1305]], "relaxed_in": "r²SCAN+rVV10", "starting_structure": "a measured one from the Crystallography Open Database"}, "ground_state": {"method": "r²SCAN+rVV10", "program": "our DFT code", "energy_above_hull_meV_per_atom": 184, "magnetic_order": "none"}, "notes_on_the_results": {"notes": ["The remaining notes are on the crystal's structure and ground state.", "Its volume ends 7% smaller than in the measured structure from which it began. The calculation leaves out thermal and zero-point expansion."]}, "run_times": {"this_property": ["Our DFT code, r²SCAN+rVV10 single point with density of states (40 atoms, 75 k-points, 550-point k-mesh for the density of states): 77 s on 16 vCPUs (AMD EPYC)."]}}